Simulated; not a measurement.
{"formula": "ScNi3", "space_group": "R-3m", "property": "plasma frequency and Fermi velocity", "method": {"name": "r²SCAN", "program": "The DFT code and BoltzTraP2 26.3.1", "known_error": "In our tests on 28 metals, its plasma frequencies missed the measured ones by 13% in the median and were mostly too high, most of all in the magnets Fe and FeSn, at 1.7 and 2.6 times the measured."}, "notes": ["BoltzTraP2 interpolated the bands from 2480 irreducible k-points. The sums over the Fermi surface are at 300 K, without spin–orbit coupling. The plasma frequency is Drude's, unscreened. All electrons are taken to have one mean free path λ, which isn't calculated. Correlations that make electrons heavier are left out.", "These are the figures of the magnetic order that is given, and can change much with that order."], "caution": "The crystal's structure or ground state is in some doubt; see the notes after the results.", "values": {"plasma_frequency_eV": 2.88, "rms_fermi_velocity_1e5_m_per_s": 2.25, "resistivity_times_mean_free_path_1e-16_ohm_m2": 15.6, "lowest_plasma_frequency_eV": 2.38, "highest_plasma_frequency_eV": 3.1, "resistivity_times_mean_free_path_along_best_axis_1e-16_ohm_m2": 14.0, "resistivity_times_mean_free_path_along_worst_axis_1e-16_ohm_m2": 20.1, "spin_polarisation_of_current_percent": 5}, "structure": {"cell": {"a": 4.773, "c": 23.52}, "sites": [["Sc", "3a", 0, 0, 0], ["Sc", "6c", 0, 0, 0.1393], ["Ni", "3b", 0, 0, 0.5], ["Ni", "6c", 0, 0, 0.3337], ["Ni", "18h", 0.1651, 0.8349, 0.25]], "relaxed_in": "r²SCAN", "starting_structure": "a calculated one from the Alexandria database"}, "ground_state": {"method": "r²SCAN", "program": "dft", "energy_above_hull_meV_per_atom": 0, "magnetic_order": "ferromagnetic"}, "notes_on_the_results": {"notes": ["The plasma frequency is 3.10 eV in the ab plane and 2.38 along c, with a root mean square of 2.88.", "The resistivity times λ is 14.0 × 10⁻¹⁶ Ω m² in the ab plane and 20.1 along c, with a harmonic mean of 15.6.", "The mean plasma frequency is 2.09 eV for the majority spin and 1.98 eV for the minority spin, which add in squares. In these sums the two spins have 0.22 and 0.59 states per eV and atom, with root-mean-square velocities of 3.16 and 1.81 × 10⁵ m/s. With one relaxation time, the current's spin polarisation is 5%, in favour of the majority spin.", "The remaining notes are on the crystal's structure and ground state.", "Learned potentials relaxed some other structures of this formula and put them higher, and DFT didn't calculate them, so one may still be lower.", "DFT often gives a metal weak moments that the real one lacks, so this one's may not be real."]}, "run_times": {"this_property": ["r²SCAN single point with band energies, 17 runs (12 atoms, 784 k-points, spin-polarised): from 21 s (bands at 58 k-points) to 54 s (bands at 320 k-points) on 16 vCPUs, summing to 12 min.", "BoltzTraP2, band interpolation and Boltzmann transport, 5 runs (12 atoms, 18 bands): from 6 s (58 irreducible k-points) to 57 s (2,480 irreducible k-points) on 4 vCPUs (AMD EPYC), summing to 96 s.", "Together these used 3.2 vCPU-hours."]}}